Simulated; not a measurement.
{"title": "Surface group's replacement, on hydroxylated hexagonal La₂O₃(0001), with 10.0 OH per nm²: MeOH replaces a surface OH with OMe, releasing H₂O", "sort": "surface group's replacement", "process": "Steps of this sort occur in a surface's treatment before or during atomic layer deposition. These molecules and this surface are one of many combinations that were calculated for comparison, and need not be a working process.", "equation": "OH* + MeOH → OMe* + H₂O", "notation": "A star marks what is bound to the surface.", "surface": "hydroxylated hexagonal La₂O₃(0001), with 10.0 OH per nm²", "molecules": ["MeOH, methanol", "H₂O, water"], "series": [{"series": "on several surfaces: MeOH replaces a surface OH with OMe, releasing H₂O", "what_changes": "the surface", "here": "hydroxylated hexagonal La₂O₃(0001), with 10.0 OH per nm²"}, {"series": "on hydroxylated hexagonal La₂O₃(0001), with 10.0 OH per nm²: HY replaces a surface OH with Y, releasing H₂O", "what_changes": "the molecule HY", "here": "MeOH"}], "method": {"slab": "The slab was cut from the bulk crystal, with 2 layers of five planes, of which the lowest is held. Water was split on it, at places that were sought with the learned potential PET-MAD and ranked in r²SCAN+rVV10. Its top layer is an oxyhydroxide, with one OH in twelve buried. Its back is bare and relaxed. The cell has r²SCAN+rVV10's own lattice constants. The ending has many forms. This is the lowest that a search found in this cell, and an adsorbate may bring about a lower one. For this record DFT relaxed all but the 45 held atoms of the slab's 108 (La₃₆H₁₂O₆₀), in a periodic cell of 11.79 by 11.79 Å at 120° (1.20 nm²) that is 27.5 Å high.", "dft": "Plane-wave PAW DFT in our DFT code, with a cutoff of 540 eV (around which the plane waves fade out), the Γ point alone, Gaussian smearing of 0.01 eV and a dipole correction. Each gas is one molecule in a box, at the same cutoff. Structures were converged on r²SCAN+rVV10's own forces, to 0.03 eV/Å unless a doubt says otherwise, by our optimiser, in which a learned potential only chooses the next point. Each energy is then a single point with a search for lower electronic states, magnetic ones included. The values in HSE06-D3(BJ), rev-vdW-DF2, RPBE and ωB97M-V are such single points on r²SCAN+rVV10's structures, and not those methods' own minima or saddles. RPBE has no dispersion term, so can put a state that dispersion binds, as it does a large adsorbed molecule, far too high.", "search": "Paths were searched with the potential PET-MAD (PET-MAD-S 1.6, learned from r²SCAN without spin), with D3(BJ) added. From 4 choices of reacting atoms it relaxed 316 poses with the bonds half made, tried to climb from 48 of them to saddles, and drove the bonds from 30 other starts, and found 33 paths, repeats included. The choices were of these sorts: in place of an OH bonded to two La, with the molecule's hydrogen going straight to the OH; in place of an OH bonded to two La, with the molecule's proton passed on by an OH bonded to three La. A second learned potential made 162 further searches for saddles and relaxed 200 poses of the adsorbed gas. 7 of the lowest paths were then tried in DFT. The record gives one that runs downhill from the gas if there is one, and otherwise the lowest, preferring those without side reactions. Each saddle has a negative curvature in DFT, and was followed down on both sides. A lower path, or another reaction altogether, may exist. Any barrier between the gas and the path's start wasn't searched for in DFT.", "zero_point_terms": "They are harmonic, from the vibrations of 10 atoms at and around the reacting bonds, with all the others held. Each is for r²SCAN+rVV10's own states, and needn't suit a method whose value is between others.", "warnings": "The optimiser's points go through the program's interface for dynamics, which can warn of a trajectory's energy whenever the search jumps to an unrelated structure. A real change of electronic state at a given structure shows against its single point, and is then listed as a doubt."}, "known_errors": ["This sort of step hasn't been checked against measurements. Where 17 of our saddles' energies from the gas were set against experiments, mostly for small molecules on silicon and metals, r²SCAN+rVV10 was off by 0.38 eV on average (70% of their mean size), and too low in 16. On the same structures the error was 0.30 eV (55%) in rev-vdW-DF2, 0.28 eV (51%) in RPBE.", "In 97 random steps of this kind, searched with one potential, a second search with twice the tries found a path more than 0.1 eV lower, or one with no barrier, in 16, where barriers averaged 0.9 eV. Three slower ones hadn't ended, and neither search can find a mechanism that wasn't among its routes.", "On our structures, mostly of non-metals, VASP's single points repeated 133 of r²SCAN+rVV10's barriers to 0.008 eV on average (1% of their mean size), and 159 reaction energies to 0.012 eV (1%). A finer k-mesh moved such values by under 0.01 eV on average (under 1%), and by 0.17 eV at most.", "Energies are electronic ones, extrapolated to no smearing, with no zero-point, thermal or entropy terms and no spin–orbit coupling. They hold for this slab and coverage, and the slab's size wasn't varied for this case."], "doubts": ["Some of these results are doubtful; see the notes after them."], "reacting_bonds": {"site_and_mechanism": "in place of an OH bonded to two La, with the molecule's hydrogen going straight to the OH", "bonds_to_form": ["H114–O101", "La78–O110"], "bonds_to_break": ["O110–H114"], "bonds_free_to_break_or_stay": ["La78–O101", "La80–O101"]}, "outcome": "One saddle was found on the path. The path's largest rise is from the adsorbed complex to the products apart.", "values": [{"quantity": "barrier, for a part of the step", "definition": "The energy of the saddle less that of the adsorbed complex. The path itself starts 0.40 eV above the latter, and no barrier between those two was calculated.", "eV": {"r²SCAN+rVV10": 0.65, "HSE06-D3(BJ)": 0.69, "rev-vdW-DF2": 0.64, "RPBE": 0.59, "ωB97M-V": 0.73}, "agreement": "The slab's 4 methods with dispersion span 0.09 eV, or 14% of r²SCAN+rVV10's value.", "zero_point_term_to_add_eV": {"r²SCAN+rVV10": 0.0}}, {"quantity": "saddle's energy from the gas, for a part of the step", "definition": "The energy of the saddle less that of the reactants apart. It's negative where the saddle lies below the gas's level.", "eV": {"r²SCAN+rVV10": -0.43, "HSE06-D3(BJ)": -0.39, "rev-vdW-DF2": -0.32, "RPBE": 0.31, "ωB97M-V": -0.3}, "agreement": "The slab's 4 methods with dispersion agree on the sign, and span 0.13 eV, or 30% of r²SCAN+rVV10's value. RPBE, without dispersion, has the opposite sign to r²SCAN+rVV10.", "zero_point_term_to_add_eV": {"r²SCAN+rVV10": 0.05}}, {"quantity": "reverse barrier, for a part of the step", "definition": "The energy of the saddle less that of the path's end.", "eV": {"r²SCAN+rVV10": 0.1, "HSE06-D3(BJ)": 0.11, "rev-vdW-DF2": 0.11, "RPBE": 0.14, "ωB97M-V": 0.13}, "agreement": "The slab's 4 methods with dispersion span 0.03 eV.", "zero_point_term_to_add_eV": {"r²SCAN+rVV10": 0.02}}, {"quantity": "largest rise", "definition": "Each method's own largest rise from one state to a later one, between the reactants and the products, among the states that it calculated. In r²SCAN+rVV10 it's from the adsorbed complex to the products apart.", "eV": {"r²SCAN+rVV10": 0.99, "HSE06-D3(BJ)": 0.95, "rev-vdW-DF2": 0.87, "RPBE": 0.59, "ωB97M-V": 0.93}, "agreement": "The slab's 4 methods with dispersion span 0.12 eV, or 12% of r²SCAN+rVV10's value.", "zero_point_term_to_add_eV": {"r²SCAN+rVV10": -0.12}}, {"quantity": "adsorption energy", "definition": "The energy of the adsorbed complex less that of the reactants apart. It's negative where the gas binds. The value includes a change of the surface's own, in which La75–O91 parted. Only places near the reacting sites were searched.", "eV": {"r²SCAN+rVV10": -1.08, "HSE06-D3(BJ)": -1.08, "rev-vdW-DF2": -0.95, "RPBE": -0.27, "ωB97M-V": -1.03}, "agreement": "The slab's 4 methods with dispersion agree on the sign, and span 0.13 eV, or 12% of r²SCAN+rVV10's value. RPBE, without dispersion, has the same sign as r²SCAN+rVV10.", "zero_point_term_to_add_eV": {"r²SCAN+rVV10": 0.05}}, {"quantity": "reaction energy", "definition": "The energy of the products apart less that of the reactants apart. It's negative where the step releases energy. The surface after was relaxed from this path's end, and may not be in its lowest form.", "eV": {"r²SCAN+rVV10": -0.09, "HSE06-D3(BJ)": -0.13, "rev-vdW-DF2": -0.08, "RPBE": 0.14, "ωB97M-V": -0.1}, "agreement": "The slab's 4 methods with dispersion agree on the sign, and span 0.05 eV. RPBE, without dispersion, has the opposite sign to r²SCAN+rVV10.", "zero_point_term_to_add_eV": {"r²SCAN+rVV10": -0.07}}, {"quantity": "reaction energy before anything leaves", "definition": "The energy of the path's end less that of the reactants apart.", "eV": {"r²SCAN+rVV10": -0.53, "HSE06-D3(BJ)": -0.5, "rev-vdW-DF2": -0.43, "RPBE": 0.17, "ωB97M-V": -0.42}, "agreement": "The slab's 4 methods with dispersion agree on the sign, and span 0.11 eV, or 21% of r²SCAN+rVV10's value. RPBE, without dispersion, has the opposite sign to r²SCAN+rVV10.", "zero_point_term_to_add_eV": {"r²SCAN+rVV10": 0.03}}, {"quantity": "desorption energy of what leaves", "definition": "The energy of the products apart less that of the path's end. It includes the surface's relaxation afterwards, and no barrier to it was searched for.", "eV": {"r²SCAN+rVV10": 0.43, "HSE06-D3(BJ)": 0.37, "rev-vdW-DF2": 0.34, "RPBE": -0.04, "ωB97M-V": 0.33}, "agreement": "The slab's 4 methods with dispersion agree on the sign, and span 0.10 eV, or 23% of r²SCAN+rVV10's value. RPBE, without dispersion, has the opposite sign to r²SCAN+rVV10.", "zero_point_term_to_add_eV": {"r²SCAN+rVV10": -0.1}}], "notes": ["Where two minima follow each other on the path, the saddle between them wasn't located. They can differ in conformation or in bonding.", "A separate search over sites and conformers found no product of this equation alone that lies more than 0.05 eV below this path's.", "No rate is given, since the barrier or the vibrations that were calculated don't support one."], "states": {"about": "All of these are r²SCAN+rVV10's, unless a key names another method. An atom's number is its place in the cell, and a bonded neighbour is any atom within about 1.3 times the sum of the covalent radii, which at a saddle can be a mere contact. Energies count from the surface before the step, with any arriving gas far away. An imaginary wavenumber is from DFT's curvature along a direction that the optimiser's model gave, so its size is a lower limit. Stiff vibrations are the harmonic ones above 1300 cm⁻¹, of the atoms around the reacting bonds alone. A slab's gap and edges are those of the whole thin slab at its k-points, surface states and underside included, so they aren't the material's own. Where a molecule has no bound empty level, its LUMO is a state of its box. The dipole is the whole cell's, and is positive where its positive end is on top.", "in_order": [{"state": "the surface before the step", "is": "a minimum", "lengths_Å": {"La78–O101": 2.5, "La80–O101": 2.48}, "stiff_vibrations_per_cm": [3828], "bonded_neighbours_Å": {"La78": "8 O at 2.44 to 2.71", "La80": "8 O at 2.33 to 2.79", "O101": "H104 0.96, La80 2.48, La78 2.50"}, "bader_charges_e": {"La78": 2.17, "La80": 2.15, "O101": -1.28}, "gap_eV": {"r²SCAN+rVV10": 3.76, "HSE06-D3(BJ)": 4.39}, "band_edges_from_the_vacuum_eV": {"r²SCAN+rVV10": {"highest_filled": -4.61, "lowest_empty": -0.85}, "HSE06-D3(BJ)": {"highest_filled": -5.22, "lowest_empty": -0.83}}, "dipole_e_Å": 0.69}, {"state": "the arriving gas", "is": "a molecule of CH₄O", "lengths_Å": {"O110–H114": 0.96}, "stiff_vibrations_per_cm": [1376, 1474, 1495, 1508, 2990, 3036, 3114, 3831], "bonded_neighbours_Å": {"O110": "H114 0.96, C109 1.42", "H114": "O110 0.96"}, "bader_charges_e": {"O110": -1.11, "H114": 0.56}, "homo_lumo_gap_eV": {"r²SCAN+rVV10": 6.43, "HSE06-D3(BJ)": 7.07}}, {"state": "the adsorbed complex", "is": "a minimum off the path, the lowest that was found with the gas whole, which may lie at another site", "energy_eV": -1.08, "lengths_Å": {"O110–H114": 1.02, "O110–La75": 2.67, "H114–O91": 1.53}, "bonded_neighbours_Å": {"La75": "O82 2.32, O89 2.41, O69 2.43, O70 2.48, O87 2.62, O65 2.65, O110 2.67", "O91": "H94 0.96, La76 2.55, La79 2.57", "O110": "H114 1.02, C109 1.42, La75 2.67", "H114": "O110 1.02"}, "bader_charges_e": {"La75": 2.13, "O91": -1.3, "O110": -1.23, "H114": 0.64, "sum over the atoms from the gas": -0.05}, "gap_eV": {"r²SCAN+rVV10": 3.87, "HSE06-D3(BJ)": 4.49}, "dipole_e_Å": 0.67, "other_bonds_since_the_reactants": "La75–O110 formed, and La75–O91 parted"}, {"state": "the path's start", "is": "a minimum", "energy_eV": -0.68, "lengths_Å": {"H114–O101": 1.56, "La78–O110": 3.29, "O110–H114": 1.02, "La78–O101": 2.54, "La80–O101": 2.54}, "other_bonds_since_the_reactants": "La74–O86 parted"}, {"state": "intermediate 1", "is": "a minimum", "energy_eV": -0.47, "lengths_Å": {"H114–O101": 1.01, "La78–O110": 2.46, "O110–H114": 1.57, "La78–O101": 4.15, "La80–O101": 2.62}, "other_bonds_since_the_reactants": "La74–O86 parted"}, {"state": "the saddle", "is": "a saddle", "energy_eV": -0.43, "lengths_Å": {"H114–O101": 0.99, "La78–O110": 2.44, "O110–H114": 1.68, "La78–O101": 4.82, "La80–O101": 2.74}, "angles_deg": {"O110–H114–O101": 156, "La78–O101–H114": 31, "La80–O101–H114": 77, "H114–O110–La78": 151, "O101–La78–O110": 19}, "imaginary_wavenumber_per_cm": 45, "bonded_neighbours_Å": {"La78": "8 O at 2.42 to 2.74", "La80": "9 O at 2.28 to 2.94", "O101": "H104 0.98, H114 0.99, La80 2.74", "O110": "C109 1.40, La78 2.44, La80 2.94", "H114": "O101 0.99"}, "bader_charges_e": {"La78": 2.17, "La80": 2.17, "O101": -1.26, "O110": -1.25, "H114": 0.61}, "gap_eV": {"r²SCAN+rVV10": 3.95, "HSE06-D3(BJ)": 4.61}, "dipole_e_Å": 0.45, "other_bonds_since_the_reactants": "La74–O86 parted"}, {"state": "the path's end", "is": "a minimum", "energy_eV": -0.53, "lengths_Å": {"H114–O101": 0.96, "La78–O110": 2.42, "O110–H114": 2.84, "La78–O101": 5.4, "La80–O101": 3.14}, "bonded_neighbours_Å": {"La78": "8 O at 2.42 to 2.67", "La80": "8 O at 2.32 to 3.01", "O101": "H114 0.96, H104 1.00", "O110": "C109 1.38, La78 2.42, La80 2.46", "H114": "O101 0.96"}, "bader_charges_e": {"La78": 2.17, "La80": 2.19, "O101": -1.24, "O110": -1.27, "H114": 0.56}, "gap_eV": {"r²SCAN+rVV10": 3.72, "HSE06-D3(BJ)": 4.33}, "dipole_e_Å": 0.68, "other_bonds_since_the_reactants": "La80–O110 formed, and La74–O86 parted"}, {"state": "the surface after the step", "is": "a minimum", "lengths_Å": {"La78–O110": 2.52}, "stiff_vibrations_per_cm": [1475, 1479, 1491, 2820, 2889, 2909], "bonded_neighbours_Å": {"La78": "8 O at 2.44 to 2.70", "La80": "8 O at 2.34 to 2.86", "O110": "C109 1.38, La80 2.48, La78 2.52"}, "bader_charges_e": {"La78": 2.17, "La80": 2.17, "O110": -1.27}, "gap_eV": {"r²SCAN+rVV10": 3.73, "HSE06-D3(BJ)": 4.33}, "band_edges_from_the_vacuum_eV": {"r²SCAN+rVV10": {"highest_filled": -4.55, "lowest_empty": -0.82}, "HSE06-D3(BJ)": {"highest_filled": -5.16, "lowest_empty": -0.83}}, "dipole_e_Å": 0.73, "other_bonds_since_the_reactants": "La80–O110 formed"}, {"state": "the leaving gas", "is": "a molecule of H₂O", "lengths_Å": {"H114–O101": 0.96}, "stiff_vibrations_per_cm": [1641, 3810, 3912], "bonded_neighbours_Å": {"O101": "H114 0.96, H104 0.96", "H114": "O101 0.96"}, "bader_charges_e": {"O101": -1.14, "H114": 0.57}, "homo_lumo_gap_eV": {"r²SCAN+rVV10": 7.22, "HSE06-D3(BJ)": 7.97}}]}, "structures": {"about": "Positions in Å of the reacting groups and the atoms that hold them, with the vacuum along +z. The slab is periodic in its plane, so two bonded atoms may be printed a cell apart. The minima and saddles are r²SCAN+rVV10's.", "the path's start": "La78 0.01 11.00 15.80; La80 -2.03 8.01 15.95; O101 -1.20 9.72 17.63; H104 -2.12 9.93 17.84; C109 -0.56 12.12 19.87; O110 0.25 11.28 19.07; H111 -1.54 11.67 20.05; H112 -0.08 12.28 20.83; H113 -0.70 13.10 19.39; H114 -0.35 10.60 18.60", "the saddle": "La78 0.02 11.02 15.74; La80 -2.04 7.98 16.07; O101 -2.41 8.18 18.78; H104 -3.16 8.73 18.46; C109 -0.93 10.83 18.93; O110 -0.80 10.00 17.81; H111 -1.97 11.15 19.10; H112 -0.61 10.32 19.85; H113 -0.32 11.75 18.85; H114 -1.65 8.79 18.61", "the path's end": "La78 0.03 11.03 15.72; La80 -2.01 8.00 16.14; O101 -3.12 8.21 19.08; H104 -3.53 8.84 18.42; C109 -0.99 10.40 18.74; O110 -1.20 9.90 17.48; H111 -1.91 10.79 19.21; H112 -0.58 9.64 19.43; H113 -0.27 11.24 18.76; H114 -2.58 8.75 19.67"}, "notes_on_the_results": {"doubts": ["O110–H114 parted between the path's start and intermediate 1, where no saddle was located, so the saddles given are those of other parts of the step.", "The path's start lies 0.40 eV above the adsorbed complex. No path up to it was converged, so a higher saddle may lie there. Or a much easier way may start from that complex.", "In the adsorbed complex, from which the barrier counts, the gas is bonded to La75 and not to the reacting site. It binds there by 1.08 eV in r²SCAN+rVV10, so much of that value may be its release, and not the reaction's own barrier."]}, "run_times": ["search for the step's paths with the learned potential PET-MAD and D3(BJ), 2 runs (114 atoms): 3,895 to 6,100 s each on 16 vCPUs (AMD EPYC, Intel Xeon).", "first guesses at the step's saddles with the learned potential PET-MAD and D3(BJ), 2 runs (114 atoms): 381 to 419 s each on 16 vCPUs (AMD EPYC).", "searches for saddles and their ends with a learned potential, and not DFT, 6 runs (114 atoms): 15 to 373 s each on one shared H100.", "turning groups about their bonds, with no energies, 2 runs: 2 to 3 s each on 4 vCPUs (AMD EPYC).", "relaxations with a learned potential, and not DFT, 3 runs (111 to 114 atoms): 18 to 41 s each on one shared H100.", "checks of the proposed structures with the learned potential PET-MAD and D3(BJ), 3 runs (114 atoms): 57 to 306 s each on 8 vCPUs (AMD EPYC).", "r²SCAN+rVV10 relaxation in our DFT code, with the learned potential PET-MAD choosing the steps, 15 runs (108 to 114 atoms): 52 to 276 s each on 16 vCPUs (AMD EPYC, Intel Xeon).", "r²SCAN+rVV10 single point in our DFT code, with a search for lower electronic states, 19 runs (108 to 114 atoms): 81 to 260 s each on 16 vCPUs (AMD EPYC, AMD EPYC 9755, Intel Xeon, Intel Xeon 6975P-C, Intel Xeon Platinum 8259CL, Intel Xeon Platinum 8488C).", "r²SCAN+rVV10 relaxation of a molecule in our DFT code, with the learned potential PET-MAD choosing the steps, 3 runs (3 to 6 atoms): 16 to 43 s each on 8 vCPUs (AMD EPYC, Intel Xeon).", "r²SCAN+rVV10 single point of a molecule in our DFT code, with a search for lower electronic states, 3 runs (3 to 6 atoms): 18 to 37 s each on 8 vCPUs (AMD EPYC, AMD EPYC 9755, Intel Xeon).", "r²SCAN+rVV10 search for saddles and their ends in our DFT code, with the learned potential PET-MAD choosing the steps, 2 runs (114 atoms): 11,373 to 12,540 s each on 16 vCPUs (AMD EPYC, Intel Xeon).", "search for the lowest product with the learned potential PET-MAD and D3(BJ) (114 atoms): 497 s on 16 vCPUs (AMD EPYC).", "rev-vdW-DF2 single point of a molecule in our DFT code, with a search for lower electronic states, 3 runs (3 to 6 atoms): 13 to 30 s each on 8 vCPUs (AMD EPYC, AMD EPYC 9755, Intel Xeon).", "RPBE single point of a molecule in our DFT code, with a search for lower electronic states, 3 runs (3 to 6 atoms): 7 to 24 s each on 8 vCPUs (AMD EPYC, Intel Xeon).", "HSE06-D3(BJ) single point of a molecule in our DFT code, with a search for lower electronic states, 3 runs (3 to 6 atoms): 12 to 41 s each on 8 vCPUs (AMD EPYC, AMD EPYC 9755, Intel Xeon).", "ωB97M-V single point of a molecule in our DFT code, with a search for lower electronic states, 3 runs (3 to 6 atoms): 35 to 165 s each on 8 vCPUs (AMD EPYC, Intel Xeon).", "rev-vdW-DF2 single point in our DFT code, with a search for lower electronic states, 3 runs (108 to 114 atoms): 82 to 151 s each on 16 vCPUs (Intel Xeon).", "RPBE single point in our DFT code, with a search for lower electronic states, 3 runs (108 to 114 atoms): 58 to 155 s each on 16 vCPUs (AMD EPYC, Intel Xeon).", "HSE06-D3(BJ) single point in our DFT code, with a search for lower electronic states (108 atoms): 16 s on one H200.", "ωB97M-V single point in our DFT code, with a search for lower electronic states (108 atoms): 27 s on one H200.", "HSE06-D3(BJ) single point in our DFT code, with a search for lower electronic states, 2 runs (111 to 114 atoms): 16 to 17 s each on one H100.", "ωB97M-V single point in our DFT code, with a search for lower electronic states, 2 runs (111 to 114 atoms): 34 to 35 s each on one H100.", "r²SCAN+rVV10 force constants by finite differences in our DFT code, 8 runs (108 to 114 atoms): 231 to 1,989 s each on 16 vCPUs (AMD EPYC, Intel Xeon, Intel Xeon 6975P-C, Intel Xeon Platinum 8259CL).", "r²SCAN+rVV10 force constants by finite differences in our DFT code, 3 runs (3 to 6 atoms): 38 to 112 s each on 8 vCPUs (AMD EPYC, Intel Xeon).", "rev-vdW-DF2 single points on 4 structures in our DFT code, with a search for lower electronic states (114 atoms): 252 s on 16 vCPUs (AMD EPYC).", "RPBE single points on 4 structures in our DFT code, with a search for lower electronic states (114 atoms): 238 s on 16 vCPUs (AMD EPYC).", "HSE06-D3(BJ) single points on 4 structures in our DFT code, with a search for lower electronic states (114 atoms): 66 s on one H100.", "ωB97M-V single points on 4 structures in our DFT code, with a search for lower electronic states (114 atoms): 135 s on one H100."]}